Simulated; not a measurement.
{"formula": "CsPdSe", "space_group": "C2/m", "property": "plasma frequency and Fermi velocity", "method": {"name": "r²SCAN+rVV10", "program": "The DFT code and BoltzTraP2 26.3.1", "known_error": "In our tests on 28 metals, its plasma frequencies missed the measured ones by 13% in the median and were mostly too high, most of all in the magnets Fe and FeSn, at 1.7 and 2.6 times the measured."}, "notes": ["BoltzTraP2 interpolated the bands from 1634 irreducible k-points. The sums over the Fermi surface are at 300 K, without spin–orbit coupling. The plasma frequency is Drude's, unscreened. All electrons are taken to have one mean free path λ, which isn't calculated. Correlations that make electrons heavier are left out."], "caution": "Some of these results are doubtful; see the notes after them.", "values": {"plasma_frequency_eV": 2.9, "rms_fermi_velocity_1e5_m_per_s": 6.44, "resistivity_times_mean_free_path_1e-16_ohm_m2": 38.8, "lowest_plasma_frequency_eV": 0.19, "highest_plasma_frequency_eV": 4.84, "resistivity_times_mean_free_path_along_best_axis_1e-16_ohm_m2": 14.2, "resistivity_times_mean_free_path_along_worst_axis_1e-16_ohm_m2": null}, "structure": {"cell": {"a": 13.337, "b": 4.438, "c": 6.603, "beta": 106.77}, "sites": [["Cs", "4i", 0.1002, 0, 0.3025], ["Pd", "4i", 0.205, 0, 0.8916], ["Se", "4i", 0.3666, 0, 0.2168]], "relaxed_in": "r²SCAN+rVV10", "starting_structure": "a calculated one from the Alexandria database"}, "ground_state": {"method": "r²SCAN+rVV10", "program": "dft", "energy_above_hull_meV_per_atom": 56, "magnetic_order": "none"}, "notes_on_the_results": {"notes": ["The plasma frequency is 4.84 eV along b, 1.37 at 25° from [101] and 0.19 at 14° from [10−1], with a root mean square of 2.90. On their own k-mesh, these sums have 0.24 states per eV and atom at the Fermi level.", "The resistivity times λ is 14.2 × 10⁻¹⁶ Ω m² along b, 143 at 24° from [101] and 8100 at 14° from [10−1], with a harmonic mean of 38.8. A product of over 999 isn't given as a value, since it is only rough, and the k-mesh's noise can make it far too low.", "A plasma frequency under 0.2 eV may be mostly the k-mesh's noise.", "Its free electrons move almost only along one direction. Such a metal often opens a gap by a Peierls distortion, which needs a larger cell or less symmetry than the relaxation allows.", "The remaining notes are on the crystal's structure and ground state.", "The crystal's relaxation began in space group P-1 with 6 atoms in the primitive cell, and ended within 0.03 Å of the higher symmetry of space group C2/m."]}, "run_times": {"this_property": ["r²SCAN+rVV10 single point with band energies, 5 runs (6 atoms, 288 k-points): from 17 s (bands at 586 k-points) to 47 s (bands at 1,634 k-points) on 16 vCPUs (Intel Xeon), summing to 2.0 min.", "BoltzTraP2, band interpolation and Boltzmann transport, 3 runs (6 atoms, 2 bands): from 2 s (199 irreducible k-points) to 9 s (1,634 irreducible k-points) on 4 vCPUs (AMD EPYC), summing to 13 s.", "Together these used 32 vCPU-minutes."]}}